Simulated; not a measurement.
{"film": "amorphous ZrSiO₄", "guest": "Rh", "method": "Plane-wave PAW DFT in our DFT code, at Γ, in fixed periodic cells with one added atom of the guest. Many starts were proposed by a learned potential, and r²SCAN found every structure here, with a cutoff of 330 eV, coarse grids and a held total spin. Energies are single points at those structures, with a free spin and the program's search for lower electronic states, in r²SCAN, r²SCAN+rVV10 and PBEsol at 570 eV, and in HSE06 and DD-PBE0 at 510 eV. (The cutoffs are smooth, and the program's warnings quote their upper ends, 10% higher.) Another method may prefer another site, spin or path than r²SCAN's. DD-PBE0 is PBE0 with 1/ε∞ of exact exchange, here 0.3. A full shell with a wide gap was tested for a magnetic state only in r²SCAN. There is no spin–orbit coupling, and no thermal or zero-point term. A cell's highest filled and lowest empty Kohn–Sham levels are given where they lie at the guest, shifted for its images, which can put them outside the gap.", "cells": "The film is modelled by 6 periodic cells, with no surface, which were chosen from 8 for a low energy, a wide gap and few dangling bonds. First the learned potential PET-MAD-S 1.6 quenched them from the melt at a median rate of about 70 K/ps, with springs to keep hot anions from pairing. r²SCAN, in an earlier build of our DFT code, then aged each by keeping whichever of over 100 local disturbances lowered it, and r²SCAN+rVV10 relaxed it to zero stress. This record uses 2 of them.", "check_against_measurements": "We found no measured energy of solution or charge level to check these against. Ten ions' bonds in silica, two silicate glasses and As₂Se₃ were a mean of 3.7% from those in X-ray absorption, and mostly too long, which missed our mark of 3%. The measured ions have compensating charges nearby, which these lack, and six are in a glass of another composition.", "known_errors": "Cells scatter by a median 0.14 eV, and in 10 trials another seed's first search moved the stablest energy by a mean of 0.15 eV (each about 6% of a typical one), and at worst by 0.65 eV. In cells four times as large, 9 energies at charge +1 moved by a mean of 0.02 eV (about 1%), 16 at +2 by 0.10 eV (2%), and 10 at higher charges by 0.25 eV (5%), and at worst by 0.53 eV. About a tenth of charged sites have a potential that is centred away from the guest, and can be further off. VASP's r²SCAN, at the same structures, differed from 21 energies of solution by a mean of 0.04 eV (1.5%). A search twice as hard found a site over 0.1 eV lower for 16 of 81 charges, and ended that much higher for 3. Real films have rarer and deeper sites, and other defects, than a few small cells do, and their density may differ.", "film_alone": {"atoms_in_a_cell": {"O": 72, "Si": 18, "Zr": 18}, "density_g_per_cm3": 3.84, "r²SCAN_permittivity_at_Γ_as_a_median_of_three_cells": {"static": 10.43, "optical": 3.29}, "gap_at_Γ_eV": {"r²SCAN": 4.34, "r²SCAN+rVV10": 4.32, "PBEsol": 3.81, "HSE06": 5.51, "DD-PBE0": 6.78}}, "definitions": "An energy of solution is that of moving one atom from its own crystal (fcc Rh, relaxed in each semilocal method on a dense mesh), or from the vacuum, to the lowest site found in a cell. Any electrons go to or from the middle of that method's gap. A real contact sets another Fermi level, and each eV higher adds the charge × 1 eV, so a negative energy needn't mean that the metal dissolves. A charge is the whole cell's, and needn't be the guest's oxidation state. Its images are corrected by Kumagai and Oba's scheme. Charges from −1 to +3 were tried. A learned potential relaxed over 100 starts in a cell, in its voids and its bonds, and at each charge r²SCAN relaxed the lowest few and some others. In cell 1 r²SCAN also started from low sites found there for Ta, Al and Ir. In cell 2 r²SCAN also started from low sites found there for Au, Zn and Ga. The guest replaces no atom, so a slow reaction with the film could end lower. A charge has values only if r²SCAN leaves no loose electron, hole or spin in the film in at least half of the cells, though the film's own bonds may take up or give a pair of electrons. A level under 0 or over the gap lies in a band. Two of the film's atoms count as bonded up to 0.33 Å over their covalent radii's sum, unless both are Si, Ge, B or P and they share two or more N, O or C neighbours. A bond is listed as broken or made only if their distance also changes by over 0.5 Å, and a metal's contacts with metals, Si or Ge aren't listed.", "stablest_charge_at_mid-gap": {"r²SCAN": "+1", "r²SCAN+rVV10": "+1", "PBEsol": "+1", "HSE06": "+1", "DD-PBE0": "+1"}, "its_mean_energy_of_solution_eV": {"from_its_crystal": {"r²SCAN": 1.77, "r²SCAN+rVV10": 1.71, "PBEsol": 1.9}, "from_the_free_atom": {"r²SCAN": -3.63, "r²SCAN+rVV10": -4.08, "PBEsol": -4.78, "HSE06": -3.12, "DD-PBE0": -3.06}}, "references'_moments_μB": {"the_free_atom": 3.0}, "mean_charge_levels_over_the_valence_edge_eV": {"r²SCAN": {"+3/+2": 1.27, "+2/+1": 1.69, "+1/0": 2.82, "0/−1": 3.2}, "r²SCAN+rVV10": {"+3/+2": 1.28, "+2/+1": 1.67, "+1/0": 2.81, "0/−1": 3.21}, "PBEsol": {"+3/+1": 1.22, "+1/0": 2.68, "0/−1": 2.7}, "HSE06": {"+3/+2": 2.07, "+2/+1": 2.5, "+1/0": 3.69, "0/−1": 4.07}, "DD-PBE0": {"+3/+2": 2.69, "+2/+1": 3.27, "+1/0": 4.38, "0/−1": 4.85}}, "methods_agree_on": {"the_stablest_charge": true, "the_sign_from_its_crystal": true, "the_sign_from_the_free_atom": true}, "by_charge": {"−1": {"mean_from_its_crystal_eV": {"r²SCAN": 3.45, "r²SCAN+rVV10": 3.41, "PBEsol": 3.47}, "mean_from_the_free_atom_eV": {"r²SCAN": -1.95, "r²SCAN+rVV10": -2.38, "PBEsol": -3.21, "HSE06": -0.88, "DD-PBE0": -0.61}, "r²SCAN_lowest_sites": {"cell 1": {"from_its_crystal_eV": 3.36, "charge_correction_in_that_eV": 0.12, "film's_bonds_changed": {"broken": {"Zr–O": 1}, "made": {"Zr–O": 1}}, "neighbours_Å": "O 1.97, O 2.15, Zr 2.34, O 2.49, O 2.64", "guest's_Bader_charge_e": -0.12, "cell's_moment_μB": 0, "highest_filled_level": {"over_the_film's_valence_edge_eV": 3.1, "share_on_the_guest": 0.7}, "atoms_within_3.6_Å_of_the_guest_xyz": "O 0.21 1.60 -1.13; O 0.05 -1.56 1.49; Zr -1.69 0.00 1.63; O 2.22 -0.22 1.10; O -0.32 -1.83 -1.87; Zr -0.78 -2.63 -0.09; Zr 0.44 2.86 0.43; O -2.61 -1.77 1.02; Zr 2.13 -2.15 1.47; O -3.31 0.74 0.48; O -2.58 1.14 -2.03; O -1.74 3.12 -0.17"}, "cell 2": {"from_its_crystal_eV": 3.55, "charge_correction_in_that_eV": 0.17, "film's_bonds_changed": {"broken": {"Zr–O": 1}}, "neighbours_Å": "O 2.05, O 2.05, Zr 2.41, O 2.51, Zr 2.51", "guest's_Bader_charge_e": -0.16, "cell's_moment_μB": 0, "highest_filled_level": {"over_the_film's_valence_edge_eV": 2.75, "share_on_the_guest": 0.65}, "atoms_within_3.6_Å_of_the_guest_xyz": "O -1.80 0.02 0.97; O 1.90 -0.34 -0.69; Zr 1.05 -2.17 -0.11; O 0.61 2.12 -1.19; Zr -0.80 0.52 -2.32; O -0.59 -2.35 1.64; Si -1.97 -1.43 1.68; Si 0.37 3.14 0.03; O -2.68 1.19 -1.31; O -1.19 3.01 0.54; Zr 2.37 1.11 -2.00; O 0.96 0.54 -3.20; O 1.17 2.90 1.45; O -0.50 -3.20 -1.17; O -1.29 -1.31 -2.96; Zr -3.00 1.73 0.71; O 1.70 -1.02 2.95"}}}, "0": {"mean_from_its_crystal_eV": {"r²SCAN": 2.43, "r²SCAN+rVV10": 2.36, "PBEsol": 2.67}, "mean_from_the_free_atom_eV": {"r²SCAN": -2.98, "r²SCAN+rVV10": -3.43, "PBEsol": -4.0, "HSE06": -2.19, "DD-PBE0": -2.07}, "r²SCAN_lowest_sites": {"cell 1": {"from_its_crystal_eV": 2.28, "film's_bonds_changed": {"broken": {"Zr–O": 1}, "made": {"Zr–O": 2}}, "neighbours_Å": "O 1.96, O 2.10, O 2.22, Zr 2.53", "guest's_Bader_charge_e": 0.21, "cell's_moment_μB": 1.0, "guest's_Hirshfeld_moment_μB": 0.8, "highest_filled_level": {"over_the_film's_valence_edge_eV": 1.79, "share_on_the_guest": 0.6}, "lowest_empty_level": {"over_the_film's_valence_edge_eV": 3.6, "share_on_the_guest": 0.67}, "atoms_within_3.6_Å_of_the_guest_xyz": "O 0.13 1.59 -1.13; O -0.16 -1.61 1.33; O 1.94 -0.17 1.07; Zr -1.86 -0.21 1.70; O -0.51 -1.85 -2.04; Zr -0.92 -2.68 -0.29; Zr 0.35 2.89 0.38; Zr 1.97 -2.18 1.35; O -2.74 -1.80 0.53; O -3.38 0.68 0.47; O -2.66 1.10 -2.01; Si 3.17 0.81 1.26"}, "cell 2": {"from_its_crystal_eV": 2.57, "film's_bonds_changed": "none", "neighbours_Å": "O 2.10, O 2.14, O 2.22, Zr 2.44, O 2.57", "guest's_Bader_charge_e": 0.28, "cell's_moment_μB": 1.0, "guest's_Hirshfeld_moment_μB": 0.8, "highest_filled_level": {"over_the_film's_valence_edge_eV": 2.05, "share_on_the_guest": 0.63}, "lowest_empty_level": {"over_the_film's_valence_edge_eV": 3.86, "share_on_the_guest": 0.57}, "atoms_within_3.6_Å_of_the_guest_xyz": "O 0.04 -1.50 -1.46; O -0.27 1.71 1.25; O -1.96 -0.95 0.41; Zr 0.88 0.36 -2.25; O 1.74 1.75 -0.71; Si -2.75 -0.66 -1.04; O 2.28 0.94 1.90; Zr 0.38 0.84 3.00; O -2.48 0.74 -1.82; Zr 1.77 -2.50 -0.82; O -1.38 0.04 2.87; Si -1.55 2.68 0.87; Si -2.34 -0.91 2.03; Si 2.55 1.95 0.69; O 2.98 -1.36 0.29; O 0.74 -3.30 0.65; O 1.20 -0.94 3.12; O 2.39 -0.88 -2.39; O -1.08 3.35 -0.56"}}}, "+1": {"mean_from_its_crystal_eV": {"r²SCAN": 1.77, "r²SCAN+rVV10": 1.71, "PBEsol": 1.9}, "mean_from_the_free_atom_eV": {"r²SCAN": -3.63, "r²SCAN+rVV10": -4.08, "PBEsol": -4.78, "HSE06": -3.12, "DD-PBE0": -3.06}, "r²SCAN_lowest_sites": {"cell 1": {"from_its_crystal_eV": 1.68, "charge_correction_in_that_eV": 0.06, "film's_bonds_changed": {"broken": {"Zr–O": 2}, "made": {"Zr–O": 1}}, "neighbours_Å": "O 2.06, O 2.07, O 2.09, O 2.09, O 2.61, Zr 2.64", "guest's_Bader_charge_e": 0.57, "cell's_moment_μB": 0, "highest_filled_level": {"over_the_film's_valence_edge_eV": 1.5, "share_on_the_guest": 0.69}, "lowest_empty_level": {"over_the_film's_valence_edge_eV": 3.81, "share_on_the_guest": 0.54}, "atoms_within_3.6_Å_of_the_guest_xyz": "O 1.36 -1.30 -0.86; O 1.16 1.26 1.15; O -1.46 0.97 1.13; O -1.39 -0.78 -1.35; O -1.24 1.93 -1.24; Zr 1.00 -2.26 0.93; Zr -0.01 0.33 2.72; Si -2.33 1.62 -0.07; Zr -0.77 0.54 -2.97; O 0.99 1.83 -2.44; O 1.50 -1.21 2.59; O -1.45 -0.99 2.90; Si -2.57 -1.91 -1.24"}, "cell 2": {"from_its_crystal_eV": 1.87, "charge_correction_in_that_eV": 0.14, "film's_bonds_changed": "none", "neighbours_Å": "O 2.02, O 2.05, O 2.08, O 2.08, Zr 2.67", "guest's_Bader_charge_e": 0.5, "cell's_moment_μB": 0, "highest_filled_level": {"over_the_film's_valence_edge_eV": 1.03, "share_on_the_guest": 0.65}, "lowest_empty_level": {"over_the_film's_valence_edge_eV": 3.88, "share_on_the_guest": 0.42}, "atoms_within_3.6_Å_of_the_guest_xyz": "O -0.46 0.01 -1.96; O 0.07 -0.18 2.04; O -1.15 1.72 0.22; O 0.86 -1.85 -0.41; Si -1.35 -1.03 1.93; Zr -2.47 0.35 -0.94; Zr 1.48 -0.78 -2.19; O -2.64 -0.41 1.11; O 2.30 0.86 -1.68; Si -0.20 2.97 -0.09; Si -0.19 -3.01 0.16; O -0.96 -2.53 1.52; Zr 1.14 1.52 2.59; O 0.33 2.84 -1.63; O 1.00 3.05 1.01"}}}, "+2": {"mean_from_its_crystal_eV": {"r²SCAN": 2.26, "r²SCAN+rVV10": 2.2, "PBEsol": 2.87}, "mean_from_the_free_atom_eV": {"r²SCAN": -3.15, "r²SCAN+rVV10": -3.59, "PBEsol": -3.8, "HSE06": -2.87, "DD-PBE0": -2.94}, "r²SCAN_lowest_sites": {"cell 1": {"from_its_crystal_eV": 1.96, "charge_correction_in_that_eV": 0.48, "film's_bonds_changed": {"broken": {"Zr–O": 1}, "made": {"Zr–O": 3}}, "neighbours_Å": "O 2.00, O 2.05, O 2.13, O 2.17, O 2.44", "guest's_Bader_charge_e": 1.04, "cell's_moment_μB": 1.0, "guest's_Hirshfeld_moment_μB": 0.87, "highest_filled_level": {"over_the_film's_valence_edge_eV": 0.83, "share_on_the_guest": 0.72}, "lowest_empty_level": {"over_the_film's_valence_edge_eV": 2.64, "share_on_the_guest": 0.76}, "atoms_within_3.6_Å_of_the_guest_xyz": "O 0.83 0.93 1.56; O 1.77 0.50 -0.90; O -1.86 -0.27 0.99; O -0.23 -0.65 -2.06; O 0.06 -2.27 0.90; Si 1.28 -0.10 -2.36; Zr -1.03 1.50 2.45; O -1.16 2.80 0.69; Zr 2.70 1.49 0.99; Si -3.22 -0.54 0.03; O -2.79 -1.62 -1.11; Si 0.84 -3.39 0.06; Zr -1.49 -2.17 2.29; O 2.21 -2.74 -0.49; Zr -1.38 -2.37 -2.28"}, "cell 2": {"from_its_crystal_eV": 2.56, "charge_correction_in_that_eV": 0.6, "film's_bonds_changed": "none", "neighbours_Å": "O 2.08, O 2.16, O 2.17, O 2.23", "guest's_Bader_charge_e": 1.12, "cell's_moment_μB": 1.0, "guest's_Hirshfeld_moment_μB": 0.94, "highest_filled_level": {"over_the_film's_valence_edge_eV": 0.35, "share_on_the_guest": 0.7}, "lowest_empty_level": {"over_the_film's_valence_edge_eV": 1.63, "share_on_the_guest": 0.85}, "atoms_within_3.6_Å_of_the_guest_xyz": "O -0.72 1.29 1.47; O -1.53 0.69 -1.36; O 1.44 -0.13 1.62; O 0.70 -1.51 -1.48; Si -0.12 2.77 1.06; O -0.21 2.93 -0.52; Si 1.93 -0.76 -2.27; Zr -0.02 -0.34 3.09; O -0.47 -2.12 2.31; O 2.85 1.62 -0.18; O 1.32 0.54 -2.96; Zr -2.69 -0.71 -2.16"}}}, "+3": {"mean_from_its_crystal_eV": {"r²SCAN": 3.15, "r²SCAN+rVV10": 3.08, "PBEsol": 3.27}, "mean_from_the_free_atom_eV": {"r²SCAN": -2.25, "r²SCAN+rVV10": -2.7, "PBEsol": -3.41, "HSE06": -2.19, "DD-PBE0": -2.25}, "r²SCAN_lowest_sites": {"cell 1": {"from_its_crystal_eV": 2.59, "charge_correction_in_that_eV": 0.81, "film's_bonds_changed": {"broken": {"Zr–O": 10}, "made": {"Zr–O": 9, "Si–O": 1}}, "neighbours_Å": "O 1.93, O 1.96, O 1.96, O 2.07, O 2.19", "guest's_Bader_charge_e": 1.39, "cell's_moment_μB": 0, "highest_filled_level": {"over_the_film's_valence_edge_eV": 0.55, "share_on_the_guest": 0.58}, "lowest_empty_level": {"over_the_film's_valence_edge_eV": 2.11, "share_on_the_guest": 0.59}, "atoms_within_3.6_Å_of_the_guest_xyz": "O 0.31 -1.61 -1.02; O -0.83 -1.17 1.33; O 1.75 -0.51 0.73; O -1.66 0.53 -1.12; O 0.53 1.78 -1.16; Si -0.64 1.30 -2.25; Si -1.34 -0.50 2.68; Si -0.70 -2.81 -1.33; O -0.04 0.20 -3.26; Si 2.20 -1.89 1.53; O -0.41 0.73 3.18; Si -3.28 0.13 -1.20; O 2.48 1.86 1.73"}, "cell 2": {"from_its_crystal_eV": 3.72, "charge_correction_in_that_eV": 1.1, "film's_bonds_changed": {"broken": {"Zr–O": 2}, "made": {"Zr–O": 1}}, "neighbours_Å": "O 1.98, O 2.02, O 2.06, O 2.07, O 2.11, O 2.11", "guest's_Bader_charge_e": 1.31, "cell's_moment_μB": 0, "highest_filled_level": {"over_the_film's_valence_edge_eV": -0.38, "share_on_the_guest": 0.52}, "lowest_empty_level": {"over_the_film's_valence_edge_eV": 2.16, "share_on_the_guest": 0.55}, "atoms_within_3.6_Å_of_the_guest_xyz": "O 0.96 -0.12 1.73; O 1.95 0.11 -0.51; O -0.14 1.99 0.51; O -1.81 -0.09 1.00; O -0.25 -2.02 -0.56; O -0.82 0.00 -1.94; Si -1.39 -1.51 -1.65; Zr -0.68 0.95 2.48; Zr 1.80 2.20 -0.27; Zr 3.01 -0.42 1.20; Si -3.25 -0.38 0.32; O -2.88 -1.32 -1.00; O 1.61 1.84 -2.40; Zr 0.31 0.76 -3.50"}}}}, "run_times": ["the guest's starting places, by geometry alone, 2 runs: 7 s each on 4 vCPUs (AMD EPYC).", "relaxations with a learned potential, and not DFT, 20 runs (109 atoms): 4 to 18 s each on one shared H100.", "relaxations at each charge, in r²SCAN at the searches' cutoff, in our DFT code, 2 runs (109 atoms): 281 to 313 s each on one H100.", "relaxations at each charge, in r²SCAN at the searches' cutoff, in our DFT code, 10 runs (109 atoms): 373 to 2,006 s each on 4 vCPUs (AMD EPYC, AMD EPYC 9755, Intel Xeon).", "relaxations of the film with the guest taken out, in r²SCAN at the searches' cutoff, in our DFT code, 5 runs (108 atoms): 137 to 511 s each on 4 vCPUs (AMD EPYC 9755).", "single points in r²SCAN, then r²SCAN+rVV10, then PBEsol, with the search for lower states, in our DFT code, 12 runs (108 to 109 atoms): 109 to 493 s each on 8 vCPUs (AMD EPYC, AMD EPYC 9755).", "single points in HSE06, then DD-PBE0, with the search for lower states, in our DFT code, 2 runs (108 atoms): 16 to 18 s each on one H200.", "single points in r²SCAN, with the search for lower states, in our DFT code, 3 runs (108 atoms): 90 to 185 s each on 8 vCPUs (AMD EPYC 9755).", "single points in HSE06, then DD-PBE0, with the search for lower states, in our DFT code, 10 runs (109 atoms): 34 to 57 s each on one H100.", "the free atom in r²SCAN, in our DFT code (1 atoms): 34 s on 8 vCPUs (AMD EPYC).", "the free atom in r²SCAN+rVV10, in our DFT code (1 atoms): 91 s on 8 vCPUs (Intel Xeon).", "the free atom in PBEsol, in our DFT code (1 atoms): 21 s on 8 vCPUs (AMD EPYC).", "the free atom in HSE06, in our DFT code (1 atoms): 59 s on 8 vCPUs (Intel Xeon).", "the free atom in DD-PBE0, in our DFT code (1 atoms): 105 s on 8 vCPUs (Intel Xeon).", "the guest's own crystal, relaxed in r²SCAN, in our DFT code (1 atoms): 12 s on 8 vCPUs (AMD EPYC).", "the guest's own crystal, relaxed in r²SCAN+rVV10, in our DFT code (1 atoms): 25 s on 8 vCPUs (Intel Xeon).", "the guest's own crystal, relaxed in PBEsol, in our DFT code (1 atoms): 13 s on 8 vCPUs (AMD EPYC)."]}